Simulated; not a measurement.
{"formula": "CoRhPt", "space_group": "I4mm", "property": "relaxed structure and formation energy", "method": {"name": "r²SCAN", "program": "dft", "known_error": "On magnetic metals in our tests, it missed measured formation enthalpies by 0.08 eV per atom and volumes by 2% on average. Its competing phases and elements may have used any of our builds. Put on one zero, their energies agreed within 0.13 meV per atom in nine of ten, but about one magnetic run in fifty ended in another state."}, "notes": ["A learned potential took the relaxation's first steps, and DFT finished it. No distortion of lower symmetry was looked for, except any that an order of spins or orbitals brings, so the crystal may be unstable against one.", "The values with spin–orbit coupling rest on a further run, with no atom moved and the spins started along c. All the others leave it out.", "The hull is built from a list of measured and predicted phases of these elements, in the same method. Most of those were relaxed by a learned potential and then loosely by DFT, which in a few left the potential's cell as it was.", "In our tests the cohesive energies of 22 transition metals missed by 0.4 eV per atom on average, and a compound carries its elements' errors in proportion.", "The states at the Fermi level are averaged over about 0.1 eV.", "The formation energy is relative to ferromagnetic fcc Co (lower in r²SCAN than its usual form), fcc Rh and fcc Pt.", "Our list of phases has no other structure of this formula, so none was compared.", "r²SCAN puts the magnetic metals Cr, Fe and Co too low in energy beside many of their compounds, so one that has been made can seem unstable, most of all where that element is among its competing phases. In our tests, the formation energies of CoSb, Co₂P, Zr₂Co, HfCo₂, FeGe, FeSi and Cr₃Si lay about 0.1 to 0.2 eV per atom above measured ones, but those of Pt's alloys with Cr or Fe (CrPt₃, FePt, FePt₃ and Fe₃Pt) lay about as far below.", "The magnetic orders were compared without spin–orbit coupling, which is strong on Rh, and can change which is lowest.", "r²SCAN can give a metal moments that are too large, or that the real one lacks, and can choose the wrong order."], "structure": {"cell": {"a": 2.705, "c": 11.132}, "sites": [["Co", "2a", 0, 0, 0], ["Rh", "2a", 0, 0, 0.3479], ["Pt", "2a", 0, 0, 0.6635]], "relaxed_in": "r²SCAN", "before_relaxation": {"source": "a calculated one from the Alexandria database", "space_group": "I4mm", "cell": {"a": 2.713, "c": 11.237}, "sites": [["Co", "2a", 0, 0, 0], ["Rh", "2a", 0, 0, 0.3469], ["Pt", "2a", 0, 0, 0.6632]]}}, "values": {"formation_energy_eV_per_atom": -0.071, "energy_above_hull_meV_per_atom": 21, "cohesive_energy_eV_per_atom": 5.35, "band_gap_eV": 0.0, "states_at_fermi_level_per_eV_per_atom": 0.64, "unenhanced_sommerfeld_coefficient_mJ_per_K2_per_mol_of_atoms": 1.5, "density_g_per_cm3": 14.56, "volume_Å3_per_atom": 13.57, "magnetic_order": "ferromagnetic", "kind_of_order_is_decided_in_this_method": true, "net_moment_μB_per_formula_unit": 3.48, "formation_energy_with_spin_orbit_eV_per_atom": -0.065, "band_gap_with_spin_orbit_eV": 0.0, "states_at_fermi_level_with_spin_orbit_per_eV_per_atom": 0.68, "dimensions_of_bonding": 3, "is_polar": true, "nearest_neighbours_Å": {"Co–Rh": 2.55, "Co–Pt": 2.64}, "neighbours": {"Co": "4 Rh at 2.55 Å, 4 Pt at 2.64 Å and 4 Co at 2.70 Å [cuboctahedron]", "Rh": "4 Co at 2.55 Å, 4 Rh at 2.70 Å and 4 Pt at 2.81 Å [cuboctahedron]", "Pt": "4 Co at 2.64 Å, 4 Pt at 2.70 Å and 4 Rh at 2.81 Å [cuboctahedron]"}, "lowest_mixture_of_other_formulas": [{"formula": "CoPt2", "space_group": "I4/mmm", "share_of_atoms": 0.4, "formation_energy_eV_per_atom": -0.152, "structure_is_from": "Alexandria"}, {"formula": "Rh", "share_of_atoms": 0.333}, {"formula": "Co3Pt", "space_group": "P6_3/mmc", "share_of_atoms": 0.267, "formation_energy_eV_per_atom": -0.117, "structure_is_from": "the Materials Project"}], "energy_above_that_mixture_meV_per_atom": 21}, "run_times": {"relaxation_and_ground_state": ["The learned potential PET-OMat, first guess at the structure, which DFT may not use (3 atoms): 8 s on 4 vCPUs (AMD EPYC).", "r²SCAN single point, 13 runs: from 8 s (3 atoms, 1,125 k-points, light settings) to 49 s (6 atoms, 576 k-points, spin-polarised, light settings) on 4 vCPUs (AMD EPYC), summing to 5.0 min.", "r²SCAN single point, 3 runs (spin-polarised): from 16 s (12 atoms, 288 k-points, light settings) to 19 s (6 atoms, 2,700 k-points) on 16 vCPUs (AMD EPYC), summing to 53 s.", "r²SCAN relaxation (3 atoms, 1,125 k-points, spin-polarised, 6 steps): 28 s on 4 vCPUs (AMD EPYC).", "r²SCAN relaxation, 3 runs (spin-polarised): from 13 s (6 atoms, 484 k-points, 6 steps) to 25 s (6 atoms, 525 k-points, 4 steps) on 16 vCPUs (AMD EPYC), summing to 61 s.", "r²SCAN single point with band energies (3 atoms, 5,400 k-points, bands at 460 k-points, spin-polarised): 17 s on 16 vCPUs (AMD EPYC).", "r²SCAN single point with density of states (3 atoms, 3,888 k-points, spin-polarised): 47 s on 4 vCPUs (AMD EPYC).", "r²SCAN+SOC single point with density of states (3 atoms, 3,888 k-points): 30 s on 16 vCPUs (AMD EPYC).", "Together these used 68 vCPU-minutes."]}}